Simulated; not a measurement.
{"formula": "MnPdRuO6", "space_group": "C2/c", "property": "relaxed structure and formation energy", "method": {"name": "r²SCAN+U (U = 1.7 eV on Mn)", "program": "dft", "known_error": "On oxides and halides with a U in our tests, it missed measured formation enthalpies by 0.03 eV per atom and volumes by 1% on average. Its competing phases and elements may have used any of our builds. Put on one zero, their energies agreed within 0.13 meV per atom in nine of ten, but about one magnetic run in fifty ended in another state."}, "notes": ["A learned potential took the relaxation's first steps, and DFT finished it. No distortion of lower symmetry was looked for, except any that an order of spins or orbitals brings, so the crystal may be unstable against one.", "The hull is built from a list of measured and predicted phases of these elements, in the same method. Most of those were relaxed by a learned potential and then loosely by DFT, which in a few left the potential's cell as it was.", "The energies of the metals with a U, and of O₂, F₂ and Cl₂, each have a shift that is fitted to measured formation enthalpies.", "A label such as O1 counts that element's sites, in the structure's order.", "Our list of phases has no other structure of this formula, so none was compared.", "The calculation leaves out spin–orbit coupling, which is strong on Ru, and can change or remove the moments, and with them the order and any gap.", "r²SCAN+U can choose the wrong magnetic order, or give one to a crystal that really has none.", "With a U, an order of the d orbitals can distort a crystal far more than it really does."], "caution": "Some of these results are doubtful; see the notes after them.", "structure": {"cell": {"a": 5.107, "b": 8.531, "c": 8.714, "beta": 93.69}, "sites": [["Mn", "4a", 0, 0, 0], ["Pd", "4e", 0, 0.331, 0.25], ["Ru", "4e", 0, 0.6646, 0.25], ["O", "8f", 0.1416, 0.4971, 0.6292], ["O", "8f", 0.1565, 0.1705, 0.6262], ["O", "8f", 0.1676, 0.1659, 0.124]], "relaxed_in": "r²SCAN+U (U = 1.7 eV on Mn)", "before_relaxation": {"source": "a calculated one from the Alexandria database", "space_group": "P-31c", "cell": {"a": 5.141, "c": 9.08}, "sites": [["Mn", "2b", 0, 0, 0], ["Pd", "2c", "1/3", "2/3", 0.25], ["Ru", "2d", "2/3", "1/3", 0.25], ["O", "12i", 0.01, 0.3587, 0.6305]]}}, "values": {"formation_energy_eV_per_atom": -1.145, "energy_above_hull_meV_per_atom": 98, "band_gap_eV": 0.41, "gap_is_direct": false, "least_direct_gap_eV": 0.49, "density_g_per_cm3": 6.28, "volume_Å3_per_atom": 10.52, "magnetic_order": "ferrimagnetic", "kind_of_order_is_decided_in_this_method": false, "net_moment_μB_per_formula_unit": 1.0, "dimensions_of_bonding": 3, "is_polar": false, "nearest_neighbours_Å": {"Ru–O": 1.91, "Mn–O": 1.95, "Pd–O": 1.97}, "neighbours": {"Mn": "6 O (2 at 1.95, 2 at 1.96 and 2 at 2.21 Å) [MnO₆ octahedron, uneven bonds, angles 85 to 95°]", "Pd": "6 O (2 at 1.97, 2 at 2.00 and 2 at 2.01 Å) [PdO₆ octahedron, angles 84 to 95°]", "Ru": "6 O (2 at 1.91, 2 at 1.96 and 2 at 1.97 Å) [RuO₆ octahedron, angles 86 to 93°]", "O1": "1 Ru at 1.91 Å, 1 Pd at 1.97 Å (Ru–O–Pd 95°) and 1 Mn at 2.21 Å", "O2": "1 Mn at 1.96 Å, 1 Ru at 1.97 Å and 1 Pd at 2.00 Å", "O3": "1 Mn at 1.95 Å, 1 Ru at 1.96 Å and 1 Pd at 2.01 Å"}, "shortest_distances_of_other_pairs_Å": {"Pd–Ru": 2.85, "Mn–Ru": 3.54, "Mn–Pd": 3.55}, "lowest_mixture_of_other_formulas": [{"formula": "PdRuO4", "space_group": "P2/m", "share_of_atoms": 0.667, "formation_energy_eV_per_atom": -0.946, "structure_is_from": "OQMD"}, {"formula": "MnO2", "space_group": "P4_2/mnm", "share_of_atoms": 0.333, "formation_energy_eV_per_atom": -1.836, "structure_is_from": "the Materials Project"}], "energy_above_that_mixture_meV_per_atom": 98}, "notes_on_the_results": {"notes": ["The crystal's relaxation began in space group P-31c with 18 atoms in the primitive cell, and didn't keep that symmetry.", "Through its 6 O, Mn shares corners with 6 Pd and 6 Ru. Through its 6 O, Pd shares edges with 3 Ru, and corners with 6 Mn. Through its 6 O, Ru shares edges with 3 Pd, and corners with 6 Mn.", "The formation energy is relative to Mn's fitted energy, fcc Pd (ferromagnetic in r²SCAN, unlike the real metal; the moments lower that metal by about 10 meV per Pd atom), hcp Ru and O₂'s fitted energy.", "The magnetic order is undecided, since the states that were compared may fill their orbitals differently.", "Occupations of the d shells' natural orbitals, out of 1 for each spin, with U = 1.7 eV on Mn: Mn, majority 0.99 × 3, 0.94, 0.48 and minority 0.24, 0.14, 0.10, 0.07, 0.05.", "The electrons with a U may settle in several states, and this is the lowest that a search found in this cell. The orbitals with a U have less symmetry than the starting structure, and the atoms were free to follow.", "The band gap is indirect, from a point near k = (0.29, 0.99, 0.01) to a point near k = (0.52, 0, 0.14). At their nearest, the two edges' k-points lie 0.25 Å⁻¹ apart. Both edges of the gap belong to the majority spin. The least direct gap within one spin lies at a point near k = (0.61, 0, −0.05). Here k is in the reciprocal axes of the conventional cell.", "The crystal has moments on Ru, which has no U, and in our tests on such compounds the gap in r²SCAN+U was typically a third of HSE06's."]}, "run_times": {"relaxation_and_ground_state": ["The learned potential PET-OMat, first guess at the structure, which DFT may not use (18 atoms): 9 s on 4 vCPUs (Intel Xeon).", "r²SCAN+U single point, 10 runs (spin-polarised): from 13 s (18 atoms, 48 k-points) to 34 s (36 atoms, 16 k-points, light settings) on 4 vCPUs (AMD EPYC), summing to 3.5 min.", "r²SCAN+U single point, 33 runs (spin-polarised): from 7 s (18 atoms, 196 k-points, light settings) to 56 s (36 atoms, 160 k-points) on 16 vCPUs (AMD EPYC), summing to 12 min.", "r²SCAN+U search for the lowest filling of the orbitals, 3 runs (spin-polarised, light settings): from 27 s to 41 s (both of those: 18 atoms, 18 k-points) on 4 vCPUs (AMD EPYC), summing to 1.8 min.", "r²SCAN+U relaxation, 10 runs (spin-polarised): from 22 s (18 atoms, 320 k-points, 6 steps) to 72 s (36 atoms, 90 k-points, 11 steps) on 16 vCPUs (AMD EPYC), summing to 7.0 min.", "r²SCAN+U single point, 2 runs (18 atoms, 196 k-points, spin-polarised, light settings): 24 to 25 s each on 16 vCPUs (AMD EPYC).", "r²SCAN+U single point with band energies, 3 runs (18 atoms, 216 k-points, spin-polarised): from 19 s (bands at 17 k-points) to 28 s (bands at 175 k-points) on 16 vCPUs (AMD EPYC), summing to 70 s.", "Together these used 6.1 vCPU-hours."]}}